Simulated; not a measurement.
{"formula": "FePaOsO6", "space_group": "C2/c", "property": "electric field gradients and quadrupole couplings", "method": {"name": "r²SCAN+U (U = 2.5 eV on Fe)", "program": "dft", "known_error": "These runs use the DFT code's usual PAW data, as the ground state did."}, "notes": ["The gradients are for atoms at rest. Vzz is the tensor's principal value of largest size. A coupling is the size of eQVzz/h, for the isotope's tabulated quadrupole moment Q (Stone, IAEA, INDC(NDS)-0833, 2021). A site's number counts its element's sites in the structure's order.", "Spin–orbit coupling is left out, which can move the gradients at and beside Pa and Os. In our tests it moved some heavy elements' by next to nothing, and Bi's in Bi₂Se₃ by over half.", "We haven't compared a gradient at Os with measurement, so the known error doesn't cover it.", "The gradients are those of the magnetic state, whose order, uneven filling of the orbitals or slight distortion can give a site a gradient or an asymmetry that the structure's symmetry forbids. Where it makes a site's atoms differ, the largest is given. An NQR line leaves out the hyperfine field of that order, which would split it.", "The gradient at Os depends on how its open d shell is filled, which spin–orbit coupling, left out here, can change. In our tests on four salts of Fe with nearly degenerate d orbitals, the splittings were mostly 1.6 to 3 times too large.", "The remaining notes are on the crystal's structure and ground state.", "Few compounds of Pa have been made, so a missing competing phase is likelier than usual.", "The magnetic orders were compared without spin–orbit coupling, which is strong on Os, and can change which is lowest.", "r²SCAN+U can choose the wrong magnetic order, or give one to a crystal that really has none.", "With a U, an order of the d orbitals can distort a crystal far more than it really does."], "caution": "The crystal's structure or ground state is in some doubt; see the notes after the results.", "structure": {"cell": {"a": 5.489, "b": 9.252, "c": 8.826, "beta": 90.64}, "sites": [["Fe", "4a", 0, 0, 0], ["Pa", "4e", 0, 0.3375, 0.25], ["Os", "4e", 0, 0.6739, 0.25], ["O", "8f", 0.1441, 0.1696, 0.6282], ["O", "8f", 0.1505, 0.4803, 0.6296], ["O", "8f", 0.1952, 0.1699, 0.1313]], "relaxed_in": "r²SCAN+U (U = 2.5 eV on Fe)", "starting_structure": "a calculated one from the Alexandria database"}, "values": {"sites": {"Fe": {"Vzz_1e21_V_per_m2": 16.9, "asymmetry": 0.16}, "Pa": {"Vzz_1e21_V_per_m2": null}, "Os": {"Vzz_1e21_V_per_m2": 3.53, "asymmetry": 0.4, "Vzz_axis": "at 54° to its shortest bond (to O)", "isotope": "189Os", "quadrupole_coupling_size_MHz": 73.4, "highest_NQR_line_MHz": 37.7}, "O1": {"Vzz_1e21_V_per_m2": 6.61, "asymmetry": 0.64, "isotope": "17O", "quadrupole_coupling_size_MHz": 4.09, "highest_NQR_line_MHz": 1.15}, "O2": {"Vzz_1e21_V_per_m2": 6.67, "asymmetry": 0.54, "isotope": "17O", "quadrupole_coupling_size_MHz": 4.13, "highest_NQR_line_MHz": 1.18}, "O3": {"Vzz_1e21_V_per_m2": 6.65, "asymmetry": 0.57, "isotope": "17O", "quadrupole_coupling_size_MHz": 4.12, "highest_NQR_line_MHz": 1.17}}}, "ground_state": {"method": "r²SCAN+U", "program": "dft", "energy_above_hull_meV_per_atom": 156, "magnetic_order": "ferrimagnetic"}, "notes_on_the_results": {"notes": ["In 10²¹ V/m², Vzz comes out as +54.3 (asymmetry 0.03) at Pa. That isn't given as a value, since the f shell may be partly filled, and this calculation can't be relied on for which of its orbitals are filled.", "By Löwdin's projections in the DFT code, Os's d orbitals hold 5.75 electrons, and dxy + dx²−y² − (dxz + dyz)/2 − dz² is −0.04, with z along the axis of Vzz. These counts move charge from anions to cations, so they compare only between sites with like neighbours, and to about 0.03 electron. A positive imbalance makes Vzz more positive, but uneven p orbitals, which aren't counted, often outweigh it.", "The remaining notes are on the crystal's structure and ground state.", "The crystal's relaxation began in space group P-31c with 18 atoms in the primitive cell, and didn't keep that symmetry.", "The electrons with a U may settle in several states, and this is the lowest that a search found in this cell.", "The crystal has moments on Os, which has no U, and in our tests on such compounds the gap in r²SCAN+U was typically a third of HSE06's."]}, "run_times": {"this_property": ["r²SCAN+U single point with electric field gradients (18 atoms, 180 k-points, spin-polarised): 2.6 min on 4 vCPUs (Intel Xeon).", "r²SCAN+U single point (18 atoms, 180 k-points, spin-polarised): 51 s on 16 vCPUs (Intel Xeon).", "Together these used 24 vCPU-minutes."]}}